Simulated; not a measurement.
{"what": "The least recoil energy that knocks Au off a surface, as in sputtering and in the ion step of plasma atomic layer etching", "surface": "bare Au(100)", "kick": "It's given to the Au atom, along the outward normal.", "series": "Other records change the material, its ending, the modifier, its coverage, the kicked atoms or the angle.", "method": "Born–Oppenheimer molecular dynamics in plane-wave PAW DFT, with r²SCAN in VASP, a cutoff of 400 eV and no dipole correction. It has a shifted 2×2 mesh, Gaussian smearing of 0.2 eV, whose free energy it follows, and the PAW file Au.", "search": "The kicked atoms are given one common velocity, and the rest start still, at 0 K. Velocity Verlet moves them on VASP's forces, with no thermostat and a time step that keeps each move under about 0.1 Å. As bonds stretch, the electrons are solved again from spin-polarised starts, and a lower state is taken. A trial near the threshold then goes back to about where that state became the lower. The energy that it still gains is added to the outward motion of the kicked atoms and their ligands. A trial ends once the leading atom has turned back, or has come clear, with whatever it carries, by 2.5 Å more than the covalent radii's sum and at least 4 Å, or by 0.8 Å less once it's over the whole slab and pulled by under 0.2 eV/Å. One that does neither in 1.6 ps or 700 steps, or that nears the slab's next image, counts as not leaving. One that is clear counts as leaving if it has energy to spare. That is its kinetic energy along the normal, less the binding that remains and the numerical drift of the total energy, of which a hot molecule, or one with atoms that weren't kicked, is charged only its rise's share. The binding comes from the slab and the fragment calculated apart, each neutral and as it stands. Kicks are tried until one that takes it off and one that doesn't lie within 6%. That assumes that a stronger kick never does less, which can fail where the atom runs into others or can take them with it. Where that seemed likely, a weaker kick was tried too.", "limits": "This is one site and one direction, and counts only the first flight. What leaves is taken to be neutral, and the electrons stay in their lowest state that was found. Their total spin is free to change, which a real flight may be too quick for, and would then cost more. There are no vibrations, which would spread the threshold, and no spin–orbit coupling, which would lower it for a heavy open-shell atom. It isn't the ion energy at which sputtering begins, since an ion passes on only part of its energy, and that has to be turned outwards.", "check_against_measurements": "Three thresholds in r²SCAN were checked against electron-beam damage. A threshold's largest part is the energy to free an atom, which was checked by 24 elements' cohesive energies, without zero-point or spin–orbit terms. In r²SCAN those are a mean of 0.36 eV (6%) off, and the differences between elements 0.51 eV (25%), of which 94% have the right sign. The three thresholds meet the marks that were set beforehand, but those differences miss theirs, of 20%, so a comparison between elemental solids is rough. Au's own cohesive energy is 3.42 eV, 10.3% under the measured one (Kittel, 2005).", "slab": "Au₈₀, over 135 Å². The slab was cut from the bulk crystal, with 5 atomic layers. The lowest 2 are held at the bulk's places. Its lattice is r²SCAN+rVV10's, from our DFT code. Its free atoms were relaxed in r²SCAN in VASP, to a largest force of 0.03 eV/Å. The relaxation was local, and in this one cell, so it can miss a reconstruction of the real face.", "threshold_in_r²SCAN": {"eV": 4.34, "between_eV": [4.232, 4.465], "found": "where the spare energy vanishes, by interpolation", "the_Au_leaves_just_above_it_as": "Au", "ratio_to_the_frozen_removal_energy": 1.1}, "the_kicked_atoms": {"about": "In r²SCAN, before the kick. Bonds are judged by distance, up to 1.25 times the covalent radii's sum, but none is counted between a compound's cations, and only one for an H on a non-metal. Bader's charges scatter by about 0.1 e between like atoms.", "kicked_mass_Da": 197.0, "depth_of_the_Au_under_the_highest_atom_Å": 0.0, "bonds_to_the_rest_Å": {"Au–Au": [2.88, 2.88, 2.88, 2.88, 2.9, 2.9, 2.9, 2.9]}, "Bader_charges_e": {"the_kicked_Au": -0.04, "mean_of_the_atoms_that_hold_it": {"Au": 0.0}}}, "frozen_removal_energy": {"about": "The energy to take the kicked atoms far away with every atom frozen, theirs and the slab's, as single points on the r²SCAN structure. The slab and the free atoms are each neutral, and each the lowest that a few starting spins led to. The other methods start from r²SCAN's electronic states, and only rVV10 has long-range dispersion. Nothing relaxes, so it's more than a desorption energy.", "eV": {"r²SCAN": 3.95, "r²SCAN+rVV10": 4.35, "PBEsol": 4.4, "RPBE": 2.74}, "the_methods": "agree that it costs energy", "spread_eV": 1.67, "spread_%_of_r²SCAN's": 42.2, "moments_in_r²SCAN_μB": {"free Au": 1, "the slab that is left": 0.0}}, "trials_in_r²SCAN": [{"kick_eV": 4.232, "outcome": "Au comes clear, but would fall back", "after_fs": 439, "steps_calculated": 79, "highest_rise_Å": 3.99, "kinetic_energy_along_the_normal_eV": 0.05, "binding_that_remains_eV": 0.13, "spare_eV": -0.11, "gained_by_changes_of_spin_state_eV": 0.03, "drift_of_the_total_energy_%_of_the_kick": 0.6}, {"kick_eV": 4.465, "outcome": "Au leaves", "after_fs": 370, "steps_calculated": 68, "highest_rise_Å": 4.16, "kinetic_energy_along_the_normal_eV": 0.27, "binding_that_remains_eV": 0.12, "spare_eV": 0.13, "gained_by_changes_of_spin_state_eV": 0.03, "drift_of_the_total_energy_%_of_the_kick": 0.3}, {"kick_eV": 5.826, "outcome": "Au leaves", "after_fs": 222, "steps_calculated": 49, "highest_rise_Å": 3.97, "kinetic_energy_along_the_normal_eV": 1.83, "binding_that_remains_eV": 0.16, "spare_eV": 1.63, "gained_by_changes_of_spin_state_eV": 0.04, "drift_of_the_total_energy_%_of_the_kick": 0.7}], "the_slowest_flight_that_left": {"about": "In r²SCAN, after the kick of 4.465 eV. The rise, the kinetic energy and the pull are along the normal, for the centre of mass of the kicked atoms with any ligands that hung on them, less any that have broken away. Their moment is that within the PAW spheres, which hold only part of it.", "columns": ["fs", "rise_Å", "kinetic_energy_eV", "the_cell's_potential_energy_eV", "pull_back_eV_per_Å", "moment_μB"], "rows": [[24.9, 0.51, 4.14, 0.32, 1.04, 0.0], [52.64, 1.05, 3.48, 0.96, 1.37, 0.0], [83.38, 1.58, 2.71, 1.67, 1.49, 0.0], [112.35, 2.03, 2.06, 2.28, 1.42, 0.0], [154.35, 2.56, 1.34, 3.0, 1.25, 0.0], [202.35, 3.05, 0.81, 3.54, 0.95, 0.0], [262.35, 3.52, 0.49, 3.88, 0.53, 0.31], [346.35, 4.03, 0.3, 4.0, 0.26, 0.36]], "hardest_pull_eV_per_Å": 1.49, "at_a_rise_of_Å": 1.76, "as_Au_comes_clear": {"angle_from_the_normal_deg": 0, "kinetic_energy_of_its_sideways_motion_eV": 0.0, "kinetic_energy_of_the_slab_eV": 0.25, "largest_move_of_an_atom_of_the_slab_Å": 0.18}}, "least_energy_of_a_particle_that_could_give_the_kick": {"about": "By the kinematics of one elastic head-on collision, from the r²SCAN threshold. They hold only for one direct hit from behind the atom, as by an electron that has crossed a thin foil, and aren't thresholds for a plasma's ions.", "an_ion_eV": {"He": 55.5, "Ne": 12.9, "Ar": 7.73, "Kr": 5.18, "Xe": 4.52}, "an_electron_keV": 301.0}, "tests_of_the_method": {"The frozen removal energy in r²SCAN on a Γ-centred 3×3 mesh": {"eV": 3.9, "difference_eV": -0.04, "difference_%": -1.1}}, "structure": {"about": "In Å, with atoms counted from 0.", "cell": [[11.597, 0.0, 0.0], [0.0, 11.597, 0.0], [0.0, 0.0, 22.2]], "symbols": ["Au", "Au", "Au", "Au", "Au", "Au", "Au", "Au", "Au", "Au", "Au", "Au", "Au", "Au", "Au", "Au", "Au", "Au", "Au", "Au", "Au", "Au", "Au", "Au", "Au", "Au", "Au", "Au", "Au", "Au", "Au", "Au", "Au", "Au", "Au", "Au", "Au", "Au", "Au", "Au", "Au", "Au", "Au", "Au", "Au", "Au", "Au", "Au", "Au", "Au", "Au", "Au", "Au", "Au", "Au", "Au", "Au", "Au", "Au", "Au", "Au", "Au", "Au", "Au", "Au", "Au", "Au", "Au", "Au", "Au", "Au", "Au", "Au", "Au", "Au", "Au", "Au", "Au", "Au", "Au"], "positions": [[1.45, 1.45, 2.0], [1.45, 4.349, 2.0], [1.45, 7.248, 2.0], [1.45, 10.148, 2.0], [4.349, 1.45, 2.0], [4.349, 4.349, 2.0], [4.349, 7.248, 2.0], [4.349, 10.148, 2.0], [7.248, 1.45, 2.0], [7.248, 4.349, 2.0], [7.248, 7.248, 2.0], [7.248, 10.148, 2.0], [10.148, 1.45, 2.0], [10.148, 4.349, 2.0], [10.148, 7.248, 2.0], [10.148, 10.148, 2.0], [2.899, 2.899, 4.05], [2.899, 5.799, 4.05], [2.899, 8.698, 4.05], [2.899, 0.0, 4.05], [5.799, 2.899, 4.05], [5.799, 5.799, 4.05], [5.799, 8.698, 4.05], [5.799, 0.0, 4.05], [8.698, 2.899, 4.05], [8.698, 5.799, 4.05], [8.698, 8.698, 4.05], [8.698, 0.0, 4.05], [0.0, 2.899, 4.05], [0.0, 5.799, 4.05], [0.0, 8.698, 4.05], [0.0, 0.0, 4.05], [4.35, 4.349, 6.103], [4.349, 7.248, 6.105], [4.35, 10.147, 6.105], [4.349, 1.449, 6.103], [7.248, 4.349, 6.104], [7.249, 7.248, 6.105], [7.249, 10.147, 6.106], [7.25, 1.449, 6.104], [10.149, 4.349, 6.104], [10.147, 7.248, 6.105], [10.148, 10.148, 6.105], [10.147, 1.449, 6.105], [1.45, 4.349, 6.104], [1.45, 7.248, 6.105], [1.449, 10.147, 6.105], [1.45, 1.449, 6.104], [5.799, 5.796, 8.164], [5.798, 8.696, 8.166], [5.799, -0.001, 8.164], [5.799, 2.898, 8.163], [8.699, 5.797, 8.164], [8.698, 8.697, 8.165], [8.699, 0.0, 8.166], [8.698, 2.899, 8.164], [0.0, 5.798, 8.163], [0.001, 8.696, 8.165], [0.0, -0.001, 8.165], [0.0, 2.899, 8.162], [2.9, 5.796, 8.164], [2.9, 8.697, 8.165], [2.899, -0.001, 8.164], [2.9, 2.898, 8.163], [7.249, 7.244, 10.185], [7.249, 10.147, 10.184], [7.248, 1.451, 10.186], [7.249, 4.346, 10.186], [10.148, 7.245, 10.185], [10.147, 10.145, 10.185], [10.149, 1.452, 10.185], [10.149, 4.348, 10.186], [1.451, 7.245, 10.185], [1.451, 10.148, 10.185], [1.451, 1.45, 10.184], [1.451, 4.346, 10.185], [4.349, 7.244, 10.185], [4.347, 10.148, 10.185], [4.349, 1.449, 10.184], [4.349, 4.344, 10.186]], "held_atoms": [0, 1, 2, 3, 4, 5, 6, 7, 8, 9, 10, 11, 12, 13, 14, 15, 16, 17, 18, 19, 20, 21, 22, 23, 24, 25, 26, 27, 28, 29, 30, 31], "kicked_atoms": [64], "direction_of_the_kick": [0, 0, 1], "moves_of_over_0.2_Å_by_the_end_of_the_trial_at_4.465_eV": {"Au 64": [0.0, -0.01, 4.16]}}, "run_times": ["r²SCAN relaxation in VASP (80 atoms): 1,546 s on 32 vCPUs (AMD EPYC).", "single point in VASP (r²SCAN), 7 runs (79 to 80 atoms): 675 to 2,382 s each on 32 vCPUs (AMD EPYC, Intel Xeon).", "single points of a free atom or molecule in VASP, in several spin states (r²SCAN) (1 atoms): 188 s on 16 vCPUs (AMD EPYC).", "a leg of a r²SCAN trajectory in VASP, 14 runs (80 atoms): 2,590 to 7,164 s each on 32 vCPUs (AMD EPYC, Intel Xeon).", "single points in VASP (r²SCAN, r²SCAN+rVV10, PBEsol, RPBE), 2 runs (79 to 80 atoms): 618 to 1,167 s each on 32 vCPUs (AMD EPYC).", "single points of a free atom or molecule in VASP, in several spin states (r²SCAN, r²SCAN+rVV10, PBEsol, RPBE) (1 atoms): 229 s on 16 vCPUs (AMD EPYC).", "r²SCAN single point in VASP, with Bader's charges by critic2 (80 atoms): 412 s on 32 vCPUs (AMD EPYC)."]}